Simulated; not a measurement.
{"formula": "Cu2Ga2Te3S", "space_group": "C2", "property": "point defect", "of": {"defect": "Ga vacancy"}, "method": {"name": "HSE06 supercell at one k-point, with the atoms held where r²SCAN+rVV10 left them after a search in PBEsol, and corrected for its size", "program": "VASP 6.6.1, with our DFT code for the band gap and the permittivities, and pydefect 0.10.1 for the correction", "known_error": "This sort of defect wasn't checked systematically, but donors' levels deeper than 0.1 eV were 0.3 eV from measured ones on average, and anion vacancies' 0.5 eV."}, "notes": ["Charges from +1 to −3 were calculated, in a supercell of 48 atoms whose images lie 10.9 Å apart. There, at one mean-value k-point, away from Γ, VASP relaxed 34 defect structures with PBEsol, and then, with r²SCAN+rVV10, the best at each charge that the defect held. A relaxation stops, often at its first step in the second functional, once it is predicted to gain under 4 meV more in the first or 8 meV in the second, and that gain is counted. One that runs out of steps may have up to 50 meV left. The size correction (after Kumagai and Oba) uses a static permittivity of 12.4 to 13.4 by axis.", "At a charge of −1 or above, the vacancy's holes can bond the anions around it in many ways. So further starting structures brought those anions together, or moved one towards the empty site. The most promising new structures, if any, were also relaxed in r²SCAN+rVV10, and count where it finds them clearly lower. A still lower one isn't ruled out.", "The remaining notes are on the crystal's structure and ground state.", "r²SCAN+rVV10 puts Cu's and Ag's filled d levels too high, so such a compound's gap is typically 0.6 to 1.1 eV too narrow, and can close."], "caution": "Some of these results are doubtful; see the notes after them.", "values": {"host_band_gap_eV": 1.48, "stable_charges": [0, -1, -2, -3], "further_charges_may_be_stable": true, "transition_levels": [{"charges": "0/-1", "above_valence_band_eV": null, "below_conduction_band_eV": null}, {"charges": "-1/-2", "above_valence_band_eV": null, "below_conduction_band_eV": null}, {"charges": "-2/-3", "above_valence_band_eV": null, "below_conduction_band_eV": null}]}, "structure": {"cell": {"a": 12.885, "b": 5.837, "c": 5.816, "beta": 116.17}, "sites": [["Cu", "4c", 0.113, 0, 0.8357], ["Ga", "4c", 0.1194, 0.4545, 0.3866], ["Te", "2a", 0, 0.7312, 0], ["Te", "4c", 0.2495, 0.7221, 0.7656], ["S", "2b", 0, 0.2252, 0.5]], "relaxed_in": "r²SCAN+rVV10", "starting_structure": "a calculated one, made by putting other elements into a structure from the Materials Project or the Crystallography Open Database and relaxing it with the learned potential PET-OMat"}, "ground_state": {"method": "r²SCAN+rVV10", "program": "our DFT code", "energy_above_hull_meV_per_atom": 29, "magnetic_order": "none"}, "notes_on_the_results": {"notes": ["VASP then ran HSE06 on four of the defect's structures and on the perfect cell, with the atoms held. Those are the states that were stable in r²SCAN or might become so, and the hybrid hasn't tested any other charge. The valence-band top is the perfect cell's highest level, moved by r²SCAN's step from its k-point to the true top, and the gap of 1.5 eV is HSE06's by our DFT code. These values leave out spin–orbit coupling, which narrows the ground state's gap by 0.09 eV.", "A carrier is widely spread in the hybrid. In so small a cell its exchange with itself and the size correction then make its level too deep, so that isn't settled. In our tests such acceptors came out 0.15 to 0.35 eV deeper than measured.", "As the Fermi level rises through the gap, the defect's charge goes from 0 to −1, then −2, then −3. (0/−1) isn't settled, and came out 0.23 eV above the valence-band top and 1.25 eV below the conduction-band bottom. (−1/−2) isn't settled, and came out 0.46 eV above the valence-band top and 1.02 eV below the conduction-band bottom. (−2/−3) isn't settled, and came out 0.93 eV above the valence-band top and 0.55 eV below the conduction-band bottom. No positive state was found to be stable in the gap.", "Counting from the valence-band top, the study from r²SCAN+rVV10's energies, in the same gap, has (0/−1) shallow, about 0.036 eV from the valence-band top by a hydrogen-like model; (−1/−2) at 0.36 eV; (−2/−3) at 0.67 eV.", "At a charge of −3, its nearest S (at first 2.34 Å away) moves by under 0.05 Å on average, and its 3 nearest Te (at first 2.61 to 2.64 Å away) move about 0.2 Å inwards. At a charge of −2, with one unpaired electron and 41% of the atoms' spin on two Te, its nearest S (at first 2.34 Å away) moves by under 0.05 Å on average, and its 3 nearest Te (at first 2.61 to 2.64 Å away) move about 0.2 Å inwards. At a charge of −1, its nearest S (at first 2.34 Å away) moves by under 0.05 Å on average, and its 3 nearest Te (at first 2.61 to 2.64 Å away) move about 0.2 Å inwards. At a charge of 0, with one unpaired electron and 57% of the atoms' spin on five Te, one S and two Cu, its nearest S (at first 2.34 Å away) moves by under 0.05 Å on average, and its 3 nearest Te (at first 2.61 to 2.64 Å away) move about 0.3 Å inwards.", "At a charge of 0, −1 and −2 a carrier has a wide orbital, which in so small a cell gains up to 0.11 eV too much by exchange with itself, so it may be bound that much less.", "The study in r²SCAN has these doubts, which the hybrid hasn't tested. With the Fermi level at the conduction-band bottom, Cu on Ga's site and a distant vacancy of Cu together cost 1.1 eV less, so there this vacancy may turn into such a pair.", "In r²SCAN another spin lay about as low at a charge of −1. The hybrid wasn't run with that spin, so such a charge may be more stable than it seems here."]}, "run_times": {"this_property": ["Our DFT code, r²SCAN single point, 2 runs (8 atoms): 10 s (48 k-points) and 20 s (200 k-points) on 4 vCPUs (AMD EPYC).", "Our DFT code, r²SCAN single point with band energies, 2 runs (8 atoms): 8 s (5×5×5 k-mesh, bands at 4 k-points) and 17 s (135 k-points, bands at 179 k-points) on 16 vCPUs.", "Our DFT code, r²SCAN single point with band energies (8 atoms, 135 k-points, bands at 5 k-points): 18 s on 4 vCPUs (AMD EPYC).", "Our DFT code, HSE06 single point with band energies (8 atoms, 75 k-points, bands at 2 k-points): 91 s on 16 vCPUs (AMD EPYC).", "Our DFT code, r²SCAN DFPT Γ-point phonons, permittivity and Born charges with their ground state (8 atoms, 135 k-points, 320-point k-mesh for the density and further k-points of its own for the field's response): 5.6 min on 4 vCPUs (AMD EPYC 9R45).", "pydefect, finite-size charge corrections, 39 runs: 1 to 3 s each on 4 vCPUs, summing to 84 s.", "Its runs, timed or not, include those on the perfect crystal, and the semilocal search for the defect's structures."]}}